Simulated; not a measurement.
{"material": "amorphous Al₇₅Hf₁₀Zr₁₀Si₅ oxide", "nominal_atomic_percent": {"Al": 28.57, "Hf": 3.81, "O": 61.9, "Si": 1.9, "Zr": 3.81}, "how_its_cells_were_made": "The learned potential PET-MAD-S 1.6 cooled 6 melts of about 98 atoms (starting temperature 3200 to 3500 K) at 70 to 76 K/ps, with its pressure corrected to DFT's, to 45% of their starting temperature, and then to 300 K in a few ps. VASP, in r²SCAN+rVV10 without spin, then relaxed each glass's atoms and volume at 0 K. Springs kept the hot anions from pairing. So fast a quench leaves more disorder than a real glass has, and the composition may really crystallise or unmix.", "cell": "Number 5 of 6. One cell's values scatter about the glass's.", "atoms_in_the_cell": {"Al": 28, "Hf": 4, "O": 60, "Si": 1, "Zr": 4}, "structure": {"method": "A learned potential's quench, last relaxed in r²SCAN+rVV10 by our DFT code.", "cubic_cell_side_angstrom": 10.309, "positions_angstrom": {"Al": [[5.77, 3.57, 8.47], [1.6, 4.11, 5.2], [2.75, 5.79, 1.65], [7.78, 6.31, 1.98], [0.75, 0.8, 4.57], [1.68, 8.25, 10.22], [9.77, 5.94, 6.29], [3.49, 10.18, 0.95], [8.56, 2.53, 9.2], [6.92, 4.63, 4.56], [3.91, 8.39, 8.22], [3.74, 1.7, 8.33], [2.26, 5.8, 7.45], [7.9, 0.7, 1.46], [0.45, 0.37, 1.56], [6.81, 1.55, 4.38], [0.51, 6.33, 3.2], [4.43, 3.26, 5.58], [9.18, 2.85, 5.71], [5.18, 1.72, 0.2], [0.99, 8.78, 7.2], [8.91, 0.33, 7.06], [7.39, 3.32, 1.77], [7.41, 7.95, 6.28], [4.61, 4.41, 0.4], [9.25, 8.97, 9.64], [5.09, 5.93, 6.52], [4.79, 7.49, 0.81]], "Hf": [[7.41, 6.11, 8.97], [2.54, 7.32, 4.97], [6.36, 9.98, 8.73], [3.87, 10.27, 5.47]], "O": [[3.04, 4.03, 1.36], [1.85, 5.53, 9.11], [1.06, 6.98, 6.77], [3.93, 1.79, 6.48], [0.05, 7.66, 10.13], [1.78, 9.73, 0.89], [4.41, 8.97, 1.76], [5.71, 1.71, 8.49], [1.97, 1.87, 8.28], [4.58, 5.84, 1.41], [7.53, 3.81, 8.56], [0.44, 2.59, 4.85], [5.84, 3.23, 0.97], [9.03, 7.46, 5.84], [2.21, 8.67, 8.61], [5.09, 8.25, 9.51], [0.82, 7.94, 4.03], [7.45, 4.75, 2.83], [2.85, 5.38, 5.8], [7.7, 8.22, 9.34], [0.38, 5.34, 4.73], [4.99, 4.2, 6.99], [7.73, 9.72, 2.77], [2.48, 0.78, 4.15], [1.08, 1.96, 1.78], [8.16, 0.88, 8.66], [4.07, 1.36, 1.68], [5.53, 0.37, 4.32], [9.26, 5.85, 8.09], [6.47, 7.45, 1.75], [8.34, 5.64, 0.44], [5.97, 3.09, 4.7], [7.1, 8.19, 4.6], [9.34, 10.18, 0.65], [10.25, 3.4, 9.33], [6.53, 6.76, 7.22], [10.12, 10.07, 5.72], [3.06, 3.39, 4.43], [9.79, 2.16, 7.27], [7.44, 9.53, 6.98], [7.49, 1.91, 2.83], [1.14, 4.12, 7.0], [10.0, 9.5, 8.13], [2.87, 7.26, 0.61], [4.17, 3.13, 9.45], [9.13, 7.01, 2.86], [3.79, 6.88, 7.32], [2.43, 6.22, 3.3], [4.75, 9.64, 7.3], [8.09, 1.48, 5.58], [10.23, 0.06, 3.2], [3.99, 0.46, 9.67], [6.44, 0.43, 0.44], [0.81, 5.58, 1.57], [8.41, 4.45, 5.61], [4.2, 8.4, 4.52], [8.38, 2.4, 0.65], [5.62, 5.21, 9.38], [2.29, 9.16, 6.08], [5.68, 5.75, 4.91]], "Si": [[0.78, 2.87, 8.03]], "Zr": [[0.1, 5.48, 9.98], [9.17, 8.73, 4.05], [5.9, 8.87, 3.2], [2.72, 2.49, 2.59]]}}, "density": {"method": "The volume that VASP's r²SCAN+rVV10 gave after the learned potential's quench.", "known_error": "It was 4% from the measured density (root mean square) in 45 oxide glasses and dense films.", "g_per_cm3": 4.28}, "thermal_conductivity": {"method": "Calculated by the harmonic theory of Allen and Feldman, in r²SCAN+rVV10 without spin, by our plane-wave PAW DFT code. That relaxed the cell's atoms again at its volume, to 0.003 eV/Å, and found its force constants by perturbation theory, at 500 eV and Γ. They were interpolated to 4×4×4 wavevectors, with the long-ranged forces of the Born charges. A mode's diffusivity sums its couplings to the others by the heat flux, and we gave that sum's delta function a Gaussian's standard deviation of 1.5 meV, which is four spacings of the lower half of the modes. The modes have Bose–Einstein statistics, and the structure is frozen at every temperature. Anharmonicity, the long free paths of sound waves, any electrons' heat and a film's interfaces are left out.", "known_error": "It usually reads low, and it failed its check on films. For about 55 bulk oxide glasses at room temperature, it gave a median 0.8 of the measured value, and 0.65 to 1.1 for eight in ten. About a quarter of those were measured as diffusivities, which we multiplied by our own heat capacities. For 19 oxide and nitride films the median was 0.8 too, but that range was 0.5 to 1.6, and it predicted the changes between one laboratory's films no better than assuming none. In–Zn and In–Ga–Zn oxides read 0.45 to 0.75, and no oxide of Hf or Zr could be checked. Other temperatures are nearly unchecked, and the cold values can be much lower still, as Si₃N₄'s was at 100 K.", "at_300_k_w_per_m_k": 1.18, "along_x_y_and_z_at_300_k_w_per_m_k": [1.26, 1.15, 1.12], "by_temperature_w_per_m_k": {"100 K": 0.464, "150 K": 0.722, "200 K": 0.921, "250 K": 1.07, "300 K": 1.18, "400 K": 1.32, "500 K": 1.4, "600 K": 1.45}}, "dielectric_response": {"method": "Perturbation theory in r²SCAN+rVV10 by our DFT code, on a shifted 2×2×2 mesh, with the ions' part from the harmonic modes at Γ. One soft mode can dominate that part in a cell.", "known_error": "These weren't themselves checked against measurements. In 356 oxide cells both constants were a median 2% above those of a method in VASP, whose static constant erred by about 25% against measured oxides. That one was 1.6 to 1.8 times too high for five of nine films with much La or Zr, and only 0.4 to 0.6 of the four highest measured constants, those of Nb₂O₅, SrTa₂O₆, LaLuO₃ and a bismuth borate.", "electronic_dielectric_constant": 3.19, "static_dielectric_constant": 12.5, "mean_born_charges_e": {"Al": 2.85, "Hf": 4.72, "O": -2.01, "Si": 3.25, "Zr": 4.69}}, "run_times": ["r²SCAN+rVV10 relaxation, perturbation theory with a field and Allen–Feldman sums in our DFT code (97 atoms): 410 s on 16 vCPUs (AMD EPYC)."]}